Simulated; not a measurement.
{"formula": "Cs3ZnI5", "space_group": "Pnma", "property": "Bader charges", "method": {"name": "r²SCAN+rVV10, with Bader's analysis of the density", "program": "our DFT code", "known_error": "In our tests on over 100 crystals, our DFT code's and VASP's mean charges of an element differed by 0.01 e in the median, and by about 0.3 e at most, in perchlorates, where our DFT code's match a calculation with all the electrons."}, "notes": ["Sites are numbered by element in the order of the structure's list, and are given only where an element's atoms differ by 0.05 e or more.", "A Bader charge is not an oxidation state: in a salt it's usually smaller, and in an alloy it also counts how the atoms share the space.", "Our own script averages the atoms' charges, and gives any maximum of the density on a bond between two like atoms of a non-metal or metalloid to those atoms.", "The values leave out spin–orbit coupling.", "The remaining notes are on the crystal's structure and ground state.", "The gap of a halide in r²SCAN+rVV10 is typically 25 to 35% too narrow, by our tests.", "With spin–orbit coupling a gap in r²SCAN+rVV10 is usually too narrow, so it needn't be nearer the real one than the gap without."], "caution": "The crystal's structure or ground state is in some doubt; see the notes after the results.", "values": {"mean_charges_e": {"Cs": 0.82, "Zn": 0.8, "I": -0.65}, "charges_of_unlike_sites_e": {"I1": -0.62, "I2": -0.8, "I3": -0.62, "I4": -0.62}, "mean_basin_volumes_Å3": {"Cs": 40.4, "Zn": 14.9, "I": 54.8}}, "structure": {"cell": {"a": 9.877, "b": 11.583, "c": 14.497}, "sites": [["Cs", "4c", 0.0843, 0.25, 0.0478], ["Cs", "8d", 0.0774, 0.0123, 0.3269], ["Zn", "4c", 0.1865, 0.25, 0.6055], ["I", "4c", 0.1374, 0.25, 0.7824], ["I", "4c", 0.325, 0.25, 0.2642], ["I", "4c", 0.4638, 0.25, 0.9923], ["I", "8d", 0.1904, 0.5588, 0.0625]], "relaxed_in": "r²SCAN+rVV10", "starting_structure": "a measured one from the Crystallography Open Database"}, "ground_state": {"method": "r²SCAN+rVV10", "program": "our DFT code", "energy_above_hull_meV_per_atom": 0, "magnetic_order": "none"}, "notes_on_the_results": {"notes": ["The remaining notes are on the crystal's structure and ground state.", "Learned potentials relaxed some other structures of this formula and put them higher, and DFT didn't calculate them, so one may still be lower.", "The ground state's band edges weren't searched for again with spin–orbit coupling, so its gap with that may be too wide."]}, "run_times": {"this_property": ["Our DFT code, r²SCAN+rVV10 single point with Bader charges (36 atoms, 24 k-points): 64 s on 16 vCPUs (AMD EPYC)."]}}